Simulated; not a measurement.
{"formula": "SrFe2OS2", "space_group": "Pmmn", "property": "altermagnetism and spin splitting", "method": {"name": "r²SCAN", "program": "dft", "known_error": "Its classing of a given order agreed with a second analysis for all 137 antiferromagnets in our tests, so it is as sure as the calculated order and structure."}, "notes": ["In the calculated order, spins are opposed in half of the Fe–Fe pairs at 2.74 Å and in all at 3.31 Å. The real crystal's pattern can be another.", "The remaining notes are on the crystal's structure and ground state.", "r²SCAN can choose the wrong magnetic order, or give one to a crystal that really has none."], "caution": "The crystal's structure or ground state is in some doubt; see the notes after the results.", "structure": {"origin_choice": 2, "cell": {"a": 3.857, "b": 9.212, "c": 6.323}, "sites": [["Sr", "2a", 0.25, 0.25, 0.0017], ["Fe", "4e", 0.25, 0.5704, 0.3847], ["O", "2b", 0.25, 0.75, 0.2462], ["S", "4e", 0.25, 0.5481, 0.7469]], "relaxed_in": "r²SCAN", "starting_structure": "a calculated one from the Materials Project"}, "values": {"is_altermagnet": false, "largest_spin_moment_within_a_sphere_μB": 2.92, "best_other_order_less_best_altermagnet_meV_per_magnetic_atom": -8.6}, "measured": ["Measured: ordered moment 3.31 μB (for Fe, 10 K, neutron powder diffraction).", "Measured: ordered moment 3.3 μB (for Fe, 10 K, neutron powder diffraction)."], "ground_state": {"method": "r²SCAN", "program": "dft", "energy_above_hull_meV_per_atom": 0, "magnetic_order": "antiferromagnetic"}, "notes_on_the_results": {"notes": ["It isn't an altermagnet, since a translation takes one spin's atoms to the other's, which makes the two spins' bands the same at every k-point. Of the orders that were searched, the best altermagnet lies 8.6 meV per Fe higher.", "The remaining notes are on the crystal's structure and ground state.", "In its magnetic order, a distortion strains the crystal by up to 1.0% and shifts atoms by up to 0.05 Å, which is averaged out in the structure that is given.", "Without a U, the gap in r²SCAN of a compound with moments on an open d shell can be several times too narrow."]}}